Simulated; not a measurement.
{"formula": "Mg(BF4)F", "space_group": "C2/c", "property": "surface energy and band edges", "of": {"face": "(0 1 0)", "termination": "2 F, with B at 0.81 Å beneath it as cut"}, "method": {"name": "r²SCAN on a slab, with HSE06 for the band edges that are marked so", "program": "dft", "known_error": "In our tests on ten faces, ionisation energies were on average 0.4 eV off in HSE06 and 0.8 in r²SCAN, and up to 1.1 and 1.7 too low (MgO), and seven faces' affinities 0.3 and 0.4 eV off on average, and up to 0.9 and 1.2; the surface energy is untested."}, "notes": ["The band edges are the crystal's own, and leave out the face's states in the gap.", "The cut breaks 8.7 Mg–F (2.06 Å) bonds per nm², for the two new faces together.", "The slab is bare and stoichiometric. A learned potential (PET-OMat) chose its cut and starting positions, from which r²SCAN relaxed it, with its middle held. A reconstruction may have been missed.", "The remaining notes are on the crystal's structure and ground state.", "The gap of a halide in r²SCAN is typically 25 to 35% too narrow, by our tests."], "caution": "Some of these results are doubtful; see the notes after them.", "values": {"surface_energy_J_per_m2": 0.4, "ionisation_energy_eV": 10.43, "electron_affinity_eV": 1.95, "ionisation_energy_hse06_eV": 11.6, "electron_affinity_hse06_eV": 1.68, "gap_at_face_eV": 7.76, "filled_surface_states_above_valence_top_eV": 0.71, "tensile_surface_stress_averaged_over_directions_N_per_m": 0.5, "outer_atoms_move_out_from_slab_middle_A": {"F": -0.14}}, "structure": {"cell": {"a": 7.327, "b": 7.101, "c": 7.19, "beta": 119.55}, "sites": [["Mg", "4a", 0, 0, 0], ["B", "4e", 0, 0.3886, 0.25], ["F", "4e", 0, 0.9233, 0.25], ["F", "8f", -0.0049, 0.2749, 0.0875], ["F", "8f", 0.1786, 0.5019, 0.3365]], "relaxed_in": "r²SCAN", "starting_structure": "a calculated one from the Alexandria database", "slab": {"atoms": 70, "thickness_A": 17.8, "surface_cell": {"a": 7.19, "b": 7.33, "gamma": 60.4}}}, "ground_state": {"method": "r²SCAN", "program": "dft", "energy_above_hull_meV_per_atom": 16, "magnetic_order": "none"}, "notes_on_the_results": {"notes": ["The gap is wider than any in our tests, so the band edges may be off by more than in those."]}, "run_times": {"this_property": ["The learned potential PET-OMat, first guess at the structure, which DFT may not use (14 atoms): 8 s on 4 vCPUs (Intel Xeon).", "The learned potential PET-OMat, screening and relaxations of candidate slabs, 3 runs (at most 128 atoms): from 2.4 min (1 face) to 13 min (13 faces) on 16 vCPUs (AMD EPYC), summing to 18 min.", "r²SCAN relaxation in a fixed cell, 5 runs (cell with vacuum): from 19 s (70 atoms, 9 k-points, 5 steps) to 27 s (84 atoms, 9 k-points, 5 steps) on 16 vCPUs, summing to 1.9 min.", "r²SCAN relaxation in a fixed cell (42 atoms, 9 k-points, cell with vacuum, 4 steps): 57 s on 4 vCPUs (Intel Xeon Platinum 8259CL).", "r²SCAN single point, 5 runs (cell with vacuum): from 10 s (56 atoms, 9 k-points) to 19 s (70 atoms, 12 k-points) on 16 vCPUs (AMD EPYC), summing to 74 s.", "r²SCAN single point, 7 runs: from 6 s (14 atoms, 72 k-points) to 32 s (42 atoms, 9 k-points, cell with vacuum) on 4 vCPUs, summing to 2.4 min.", "r²SCAN single point with band energies, 3 runs (cell with vacuum): from 29 s (70 atoms, 9 k-points, bands at 20 k-points) to 56 s (84 atoms, 9 k-points, bands at 16 k-points) on 16 vCPUs, summing to 2.1 min.", "r²SCAN single point with band energies, 2 runs (14 atoms, bands at 1 k-point): 6 s (32 k-points) and 6 s (45 k-points) on 4 vCPUs (Intel Xeon).", "HSE06 single point with band energies (14 atoms, 32 k-points, bands at 1 k-point): 9 s on 16 vCPUs (AMD EPYC).", "HSE06 single point, 3 runs (cell with vacuum): from 26 s (42 atoms, 4 k-points) to 45 s (56 atoms, 4 k-points) on 16 vCPUs, summing to 1.8 min.", "Together these used 7.0 vCPU-hours.", "These runs were for 3 cuts of its faces together."]}}